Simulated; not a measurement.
{"series": "Loss of vinyl from Sc(vinyl)Z2 as a radical, in the gas", "what_changes": "the ligand Z, which stays", "about": "These values are gathered from the members' own records, and the series may have further members that aren't given here. A pair of members is compared in the methods that have both. The methods disagree on it if two put it in opposite orders, each by more than any stated margin, and it's otherwise too close to tell if one is within that margin. Signs are counted likewise. A percentage is null where the mean size is within the margin. Agreement between methods doesn't show that they're right.", "quantities": [{"quantity": "the reaction's enthalpy at 298 K, in kJ/mol", "methods_and_checks": ["Single points, in Gaussian bases, on PBE0-D3(BJ) structures, with shared vibrational and spin–orbit terms. CCSD(T) is in a triple-zeta basis, with MP2's correction to quadruple zeta. A member may never have been made. The check that follows covers only the members that are marked as within it. On 30 measured transition metals' bond enthalpies (nearly all to F, Cl or methyl, and none of them to Zr or Hf), ωB97M-V is off by a mean of 18 kJ/mol (4.8%), and passes the marks that were set beforehand."], "members": [{"member": "ScCp2(vinyl) (Z = Cp)", "ωB97M-V": 298.4, "PBE0-D3(BJ)": 287.8, "r²SCAN-D4": 282.2, "ωB97M(2)": 313.0, "CCSD(T)": 314.5}, {"member": "Sc(vinyl)3 (Z = vinyl, vinyl)", "ωB97M-V": 352.5, "PBE0-D3(BJ)": 337.7, "r²SCAN-D4": 330.1, "ωB97M(2)": 358.6, "CCSD(T)": 364.6}, {"member": "Sc(vinyl)Cl2 (Z = Cl)", "ωB97M-V": 335.8, "PBE0-D3(BJ)": 329.2, "r²SCAN-D4": 325.6, "ωB97M(2)": 343.2, "CCSD(T)": 351.2}], "agreement": {"margin": 4.0, "all methods": {"on_each_member's_sign": {"agree": 3, "disagree": 0}, "on_each_pair's_order": {"agree": 3, "disagree": 0}}, "PBE0-D3(BJ) against ωB97M-V": {"on_each_member's_sign": {"agree": 3, "disagree": 0}, "on_each_pair's_order": {"agree": 3, "disagree": 0}, "mean_difference": -10.7, "mean_absolute_difference_as_percent_of_the_mean_size": 3.2, "mean_absolute_difference_in_changes_between_members_as_percent_of_their_mean_size": 15.2}, "r²SCAN-D4 against ωB97M-V": {"on_each_member's_sign": {"agree": 3, "disagree": 0}, "on_each_pair's_order": {"agree": 3, "disagree": 0}, "mean_difference": -16.3, "mean_absolute_difference_as_percent_of_the_mean_size": 4.9, "mean_absolute_difference_in_changes_between_members_as_percent_of_their_mean_size": 22.6}, "ωB97M(2) against ωB97M-V": {"on_each_member's_sign": {"agree": 3, "disagree": 0}, "on_each_pair's_order": {"agree": 3, "disagree": 0}, "mean_difference": 9.37, "mean_absolute_difference_as_percent_of_the_mean_size": 2.8, "mean_absolute_difference_in_changes_between_members_as_percent_of_their_mean_size": 15.7}, "CCSD(T) against ωB97M-V": {"on_each_member's_sign": {"agree": 3, "disagree": 0}, "on_each_pair's_order": {"agree": 3, "disagree": 0}, "mean_difference": 14.5, "mean_absolute_difference_as_percent_of_the_mean_size": 4.4, "mean_absolute_difference_in_changes_between_members_as_percent_of_their_mean_size": 7.4}}}, {"quantity": "the length of the bond that breaks, in Å", "methods_and_checks": ["Relaxed in PBE0-D3(BJ), in the DFT code. On 33 measured gas-phase bond lengths, PBE0-D3(BJ) is off by a mean of 0.009 Å (0.5%), and passes the marks that were set beforehand."], "members": [{"member": "ScCp2(vinyl) (Z = Cp)", "PBE0-D3(BJ)": 2.221}, {"member": "Sc(vinyl)3 (Z = vinyl, vinyl)", "PBE0-D3(BJ)": 2.141}, {"member": "Sc(vinyl)Cl2 (Z = Cl)", "PBE0-D3(BJ)": 2.097}]}]}